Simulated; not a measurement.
{"formula": "Cs2AgBiCl6", "space_group": "Fm-3m", "property": "the elastic constants, and the bulk, shear and Young's moduli", "method": {"name": "small strains, starting from the crystal as relaxed in vdW-DF2", "program": "VASP 6.6.1", "run_in": "vdW-DF2", "as_run": ["VASP strained the relaxed crystal, in vdW-DF2."], "in_general": "The cell is strained slightly along each independent direction, its atoms are relaxed, and the elastic constants are read from the stresses, in the ground state's own method and magnetic order. The moduli are Hill's means for a dense polycrystal at 0 K. They say how a perfect crystal gives at first, and nothing of when it yields or breaks. Our DFT code, VASP or ABINIT gives the forces and stresses, and our own scripts fit the constants to them. Outside our DFT code they also relax the atoms, and they correct VASP's stress for its cutoff."}, "notes": ["VASP strained the relaxed crystal, in vdW-DF2."], "structure": {"cell": {"a": 11.106}, "sites": [["Cs", "8c", 0.25, 0.25, 0.25], ["Ag", "4a", 0, 0, 0], ["Bi", "4b", 0.5, 0.5, 0.5], ["Cl", "24e", 0.2505, 0, 0]], "relaxed_in": "vdW-DF2", "starting_structure": "a measured one from the Crystallography Open Database"}, "values": {"bulk_modulus_in_GPa": 24, "shear_modulus_in_GPa": 9, "Young's_modulus_in_GPa": 23}, "notes_on_the_results": {"notes": ["Elastic constants in GPa (atoms relaxed under strains of about 1%): C₁₁ = 39.8, C₁₂ = 16.5, C₄₄ = 7.2.", "A polycrystal, by Hill's mean: bulk modulus 24.3 GPa, shear modulus 8.7 GPa, Young's modulus 23.4 GPa, Poisson's ratio 0.34."]}, "run_times": {"this_calculation": ["The learned potential PET-OMat, finite-difference Hessian to precondition DFT's relaxation, 3 runs (10 atoms): 9 to 11 s each on 4 vCPUs (AMD EPYC), summing to 31 s.", "VASP, vdW-DF2 relaxation in a fixed cell for the elastic constants, 3 runs (10 atoms, 4×4×4 k-mesh): from 71 s (1 step) to 3.1 min (3 steps) on 16 vCPUs (AMD EPYC), summing to 7.2 min.", "Together these used 2.0 vCPU-hours."]}}